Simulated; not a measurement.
{"material": "amorphous HfO₂", "defect": "interstitial Ag", "method": "These results are calculated by density functional theory, in the hybrid HSE06 unless a key names another functional. The film is modelled by 6 periodic cells, with no surface, which were chosen from 12 for a low energy and a wide gap. First the learned potential PET-MAD-S 1.6 quenched them from the melt at about 70 K/ps, with springs to keep hot anions from pairing. r²SCAN then aged each by keeping whichever of over 100 local disturbances lowered it, and r²SCAN+rVV10 relaxed it to zero stress. Plain r²SCAN then relaxed its atoms once more. Each site is a random hollow of a cell. The film only relaxes about the defect, and isn't melted or annealed with it, so an impurity that was there during growth may be bonded otherwise. The search can move the defect by a bond or more, and to another place at each charge. Our plane-wave PAW DFT code relaxed each charge at fixed volume and spin, first in r²SCAN (500 eV) from distorted starts and from the neighbouring charges' structures, and then in HSE06 (450 eV) from the best of those, and at some sites also from the bond that two holes make in the cell with nothing added, at Γ. Spin–orbit coupling and zero-point motion are left out. Charged cells have Kumagai and Oba's correction, and vertical levels that of Gake et al., both in our own code, with the film's dielectric constants from perturbation theory in r²SCAN, at Γ in one to three of its cells. A carrier that is trapped away from the defect gets a point charge of its own, even in a neutral cell. Where such a neutral has one pair and no spin, the defect's point charge is shifted by the dipole of the ions' moves. With a distant carrier the correction is rough, and can be off by more than the error stated below.", "known_error": "In our tests, mostly on vacancies, H and main-group guests in oxides and nitrides, a site's thermodynamic level in HSE06 moved by 0.05 eV in VASP at the same structures (root mean square), by 0.2 in a cell four times as large, and by 0.2 with 60% more starts, which moved a mean of six sites by 0.1. Most hardly moved, and a few by 1 eV or more. Those starts moved HSE06's vertical levels by 0.4 eV, and formation energies in both HSE06 and r²SCAN by 0.2, apart from two sites in Si₃N₄. Where we compared them, HSE06's gaps of such cells lay from about 1.5 eV under measured ones (SiO₂ and AlN) to about 1 over (Nb₂O₅), so whether a level near an edge is in a real film's gap isn't settled.", "check_against_measurements": "In HSE06, eleven vertical levels in amorphous oxides were 0.9 eV from measured absorption, photoemission and detrapping energies (root mean square), which misses our bar of 0.6, though an absorption also has the attraction that these leave out. The error in a change was 1.2 eV, against 2.1 for predicting none. HSE06's thermodynamic levels in two silicate glasses failed against redox potentials in melts: under 80% of pairs were in order, and changes were worse than predicting none. A melt compensates each charge and these cells don't, and the errors follow the defect's charge, by about 1 eV for each unit.", "definitions": "A level is the Fermi level at which two relaxed charges are equal in energy, whatever barrier lies between them. A vertical level keeps the atoms of its first charge, and has no attraction between electron and hole. Each method's edges are its own highest filled and lowest empty levels of the same cell with nothing added. They can be tail states, and they and the film's own traps can lie on the miscoordinated atoms that a fast quench leaves. U is the level at which a charge gains an electron less that at which it loses one. It is given only at sites where every carrier is on or beside the defect, and the spin on the Ag changes in both steps with no bond between anions made or broken, so its mean needn't be the difference of the mean levels. A carrier counts as spread if under about half of it lies in a sphere of 15 atoms' volume. So small a cell can't hold a shallow, hydrogen-like state. A state with no unpaired electron is spin-restricted. Each method has its own state of each charge, which is the lowest that it found before any correction, except that one with a spread carrier has to be 0.7 eV lower to count, and one with a carrier trapped elsewhere 0.5 eV. Charges that weren't tried can be lower, as the film itself can trap further carriers. A bond is any contact within 0.45 Å of the covalent radii's sum that no third atom bridges at over 80°. But two cations, or two anions, that have two N or O neighbours in common count as bonded only if they share a filled orbital near the gap. Formation energies have the Fermi level at the method's own valence edge, and exchange atoms with fcc Ag. They leave out what the glass itself gained, where undoing the defect shows a gain. If the Ag held all the change, its formal valence would be the charge. An atom's spin or share is that in its Voronoi cell. Where a state lists contacts between the film's cations, two that have an N or O neighbour in common appear only if they share a filled orbital near the gap. A real bond can be missing from that list.", "charges_tried": ["+3", "+2", "+1", "0", "−1"], "site": "3 of 6", "place_angstrom": [4.2, 7.67, 6.88], "the_host_cells_atoms_by_number_of_bonds_in_r2scan": {"Hf": {"5": 1, "6": 13, "7": 21, "8": 1}, "O": {"2": 1, "3": 49, "4": 21, "5": 1}}, "structure_before_relaxing_made_from_the_r2scan_host": {"lattice_angstrom": [[10.938, -0.028, -0.03], [-0.025, 11.198, -0.152], [-0.032, -0.155, 10.97]], "positions_angstrom": {"Hf1": [6.68, 6.66, 3.52], "Hf2": [5.98, 1.16, 1.39], "Hf3": [10.53, 9.28, 6.73], "Hf4": [8.79, 0.35, 9.76], "Hf5": [5.12, 8.15, 1.07], "Hf6": [5.06, 5.29, 9.14], "Hf7": [2.03, 9.23, 1.51], "Hf8": [10.78, 1.2, 7.3], "Hf9": [0.88, 11.02, 4.26], "Hf10": [2.1, 4.07, 8.31], "Hf11": [7.64, 8.37, 9.2], "Hf12": [6.44, 10.15, 6.79], "Hf13": [2.28, 2.23, 1.56], "Hf14": [10.41, 8.07, 0.11], "Hf15": [1.04, 5.84, 5.53], "Hf16": [5.57, 2.1, 8.78], "Hf17": [10.15, 6.3, 8.27], "Hf18": [4.31, 5.18, 5.21], "Hf19": [4.87, 4.41, 1.29], "Hf20": [6.79, 6.37, 6.71], "Hf21": [10.22, 4.42, 2.96], "Hf22": [9.7, 7.99, 3.35], "Hf23": [2.2, 5.89, 10.92], "Hf24": [1.15, -0.02, 10.28], "Hf25": [4.48, 10.11, 9.85], "Hf26": [7.17, 3.62, 3.73], "Hf27": [3.73, 8.35, 4.34], "Hf28": [1.99, 2.65, 5.27], "Hf29": [8.8, 1.16, 4.87], "Hf30": [8.14, 5.59, 0.51], "Hf31": [3.17, 10.43, 6.83], "Hf32": [6.45, 10.24, 3.34], "Hf33": [9.12, 10.87, 1.59], "Hf34": [5.0, 1.33, 5.14], "Hf35": [8.44, 3.49, 8.12], "Hf36": [10.64, 3.07, 10.77], "O37": [4.13, 3.11, 4.81], "O38": [10.12, 0.3, 3.44], "O39": [2.72, 10.81, 8.86], "O40": [5.93, 8.7, 10.24], "O41": [3.45, 8.84, 10.97], "O42": [2.77, 8.72, 6.07], "O43": [6.44, 3.84, 8.11], "O44": [6.55, 6.6, 8.76], "O45": [6.88, 2.2, 5.1], "O46": [9.47, 10.98, 6.2], "O47": [2.85, 4.48, 1.15], "O48": [9.28, 4.02, 1.08], "O49": [10.67, 6.25, 3.95], "O50": [9.57, 6.83, 1.56], "O51": [7.49, 10.39, 8.51], "O52": [5.23, 0.78, 10.31], "O53": [7.72, 0.53, 11.42], "O54": [2.3, 9.81, 3.5], "O55": [0.19, 7.32, 6.65], "O56": [2.79, 6.46, 4.64], "O57": [10.61, 10.83, 8.56], "O58": [3.47, 7.97, 2.3], "O59": [5.57, 10.28, 1.34], "O60": [8.95, 9.64, -0.3], "O61": [5.37, 0.91, 7.2], "O62": [8.14, 7.46, 4.57], "O63": [7.1, 8.33, 7.02], "O64": [10.7, 9.17, 4.68], "O65": [1.09, 4.36, 10.06], "O66": [9.1, 3.02, 3.86], "O67": [0.47, 6.8, 9.77], "O68": [8.19, 9.33, 2.62], "O69": [4.89, 10.07, 5.2], "O70": [5.29, 7.09, 5.11], "O71": [1.27, 7.32, 1.15], "O72": [0.41, 4.92, 7.39], "O73": [1.51, 1.97, 10.61], "O74": [8.54, 5.43, 7.22], "O75": [4.37, 6.29, 0.14], "O76": [7.69, 0.67, 2.88], "O77": [10.01, 2.09, 9.04], "O78": [4.01, 3.38, 8.98], "O79": [9.32, 4.5, 9.63], "O80": [0.77, 4.07, 4.46], "O81": [5.13, 5.16, 3.13], "O82": [9.46, 8.28, 8.15], "O83": [4.26, 2.41, 1.27], "O84": [7.54, 1.86, 9.11], "O85": [6.68, 6.8, 1.4], "O86": [0.9, 9.48, -0.3], "O87": [7.26, 10.9, 5.1], "O88": [6.61, 5.03, 5.09], "O89": [9.15, 2.34, 6.62], "O90": [2.61, 4.49, 6.27], "O91": [5.66, 8.41, 3.12], "O92": [1.95, 1.58, 3.46], "O93": [3.05, 0.81, 5.67], "O94": [2.23, 11.33, 0.97], "O95": [5.2, 0.71, 3.31], "O96": [0.23, 1.56, 5.35], "O97": [3.02, 5.78, 8.99], "O98": [1.09, 10.68, 6.47], "O99": [4.92, 5.58, 7.08], "O100": [10.31, 0.84, 0.31], "O101": [0.56, 3.38, 1.78], "O102": [10.72, 9.29, 1.93], "O103": [6.3, 4.62, -0.23], "O104": [8.11, 5.24, 2.87], "O105": [4.79, 9.66, 7.92], "O106": [6.48, 3.09, 1.97], "O107": [8.74, 6.89, 10.13], "O108": [1.59, 2.31, 7.4], "Ag109": [4.2, 7.67, 6.88]}}, "gap_in_hse06_ev": 5.76, "gap_in_r2scan_ev": 4.62, "levels": [{"charges": "+3/+2", "above_valence_edge_in_hse06_ev": 1.14, "below_conduction_edge_in_hse06_ev": 4.61, "above_valence_edge_in_r2scan_ev": 0.04, "notes_on_hse06": ["Here a carrier lies mainly on the film's atoms beyond the defect's first neighbours at charge +3, in a trap that the film has anyway or that the defect made."]}, {"charges": "+2/+1", "above_valence_edge_in_hse06_ev": 0.75, "below_conduction_edge_in_hse06_ev": 5.0, "above_valence_edge_in_r2scan_ev": 0.22}, {"charges": "+1/0", "above_valence_edge_in_hse06_ev": 4.4, "below_conduction_edge_in_hse06_ev": 1.36, "above_valence_edge_in_r2scan_ev": 3.56}, {"charges": "0/−1", "above_valence_edge_in_hse06_ev": 4.17, "below_conduction_edge_in_hse06_ev": 1.59, "above_valence_edge_in_r2scan_ev": 3.37}, {"charges": "+3/+1", "above_valence_edge_in_hse06_ev": 0.95, "below_conduction_edge_in_hse06_ev": 4.81, "above_valence_edge_in_r2scan_ev": 0.13, "notes_on_hse06": ["Here a carrier lies mainly on the film's atoms beyond the defect's first neighbours at charge +3, in a trap that the film has anyway or that the defect made."]}, {"charges": "+1/−1", "above_valence_edge_in_hse06_ev": 4.28, "below_conduction_edge_in_hse06_ev": 1.47, "above_valence_edge_in_r2scan_ev": 3.46}], "vertical_levels": [{"from_charge": "+2", "to_charge": "+1", "above_valence_edge_in_hse06_ev": 1.89, "below_conduction_edge_in_hse06_ev": 3.86}, {"from_charge": "+1", "to_charge": "+2", "above_valence_edge_in_hse06_ev": -0.2, "below_conduction_edge_in_hse06_ev": 5.96, "notes_on_hse06": ["Here it lies within the valence band."]}, {"from_charge": "0", "to_charge": "+1", "above_valence_edge_in_hse06_ev": 3.15, "below_conduction_edge_in_hse06_ev": 2.61}, {"from_charge": "0", "to_charge": "−1", "above_valence_edge_in_hse06_ev": 5.21, "below_conduction_edge_in_hse06_ev": 0.55}, {"from_charge": "−1", "to_charge": "0", "above_valence_edge_in_hse06_ev": 3.09, "below_conduction_edge_in_hse06_ev": 2.67}], "u_by_charge_in_hse06_ev": {"+1": 3.65, "0": -0.23}, "states_in_hse06": [{"charge": "+3", "unpaired_electrons": 0, "carriers": "some trapped elsewhere in the film", "lowest_of_the_charges_tried_at_fermi_levels": "below 0.95 eV", "formation_energy_in_r2scan_ev": -1.77, "correction_included_in_hse06_ev": 1.55, "bonds_of_the_added_Ag": "O at 2.12, O at 2.13 Å", "new_bonds_between_anions": ["O40–O59 at 1.46 Å"], "trapped_pairs": [{"what": "two holes, in a new bond", "mainly_on": [{"atom": "O40", "from_the_added_atom_angstrom": 4.5, "bonds": "O at 1.46, Hf at 2.22, Hf at 2.26, Hf at 2.32 Å"}, {"atom": "O59", "from_the_added_atom_angstrom": 5.4, "bonds": "O at 1.46, Hf at 2.22, Hf at 2.33, Hf at 2.46 Å"}]}], "other_minima": [{"uncorrected_energy_over_this_in_hse06_ev": 0.45, "unpaired_electrons": 2}, {"uncorrected_energy_over_this_in_hse06_ev": 1.38, "unpaired_electrons": 0, "carriers": "on or beside the defect"}], "unpaired_electrons_tried_in_either_method": [0, 2], "starts": {"HSE06": 4, "r²SCAN": 16}, "largest_force_ev_per_angstrom": 0.037, "relaxed_positions_of_atoms_that_moved_over_0.15_angstrom": {"Hf5": [5.01, 7.92, 1.06], "Hf13": [2.31, 2.45, 1.56], "Hf25": [4.11, 10.28, 10.04], "Hf31": [3.17, 10.59, 6.85], "Hf32": [6.69, 10.13, 3.49], "Hf34": [4.96, 1.23, 4.96], "O39": [2.6, 10.97, 8.8], "O40": [5.97, 9.12, 10.59], "O41": [3.43, 8.51, 10.84], "O44": [6.41, 6.76, 8.91], "O59": [5.64, 10.03, 0.81], "O61": [5.18, 0.94, 7.09], "O62": [8.1, 7.66, 4.51], "O75": [4.36, 6.14, 0.16], "O93": [2.99, 0.76, 5.49], "O94": [2.67, 11.07, 0.57], "O95": [5.26, 0.36, 3.13], "O101": [0.55, 3.54, 1.75], "O105": [4.7, 9.79, 8.1], "Ag109": [2.85, 7.51, 7.79]}}, {"charge": "+2", "unpaired_electrons": 1, "carriers": "on or beside the defect", "formation_energy_in_r2scan_ev": -1.73, "correction_included_in_hse06_ev": 0.92, "bonds_of_the_added_Ag": "O at 2.00, O at 2.06, O at 2.26 Å", "atoms_with_most_spin": [{"atom": "Ag109", "spin": 0.47}, {"atom": "O55", "spin": 0.2, "from_the_added_atom_angstrom": 2.3, "bonds": "Hf at 2.14, Hf at 2.17, Ag at 2.26, Hf at 2.38 Å"}, {"atom": "O42", "spin": 0.15, "from_the_added_atom_angstrom": 2.0, "bonds": "Hf at 2.00, Ag at 2.00, Hf at 2.10 Å"}], "unpaired_electrons_tried_in_either_method": [1], "starts": {"HSE06": 2, "r²SCAN": 12}, "largest_force_ev_per_angstrom": 0.04, "relaxed_positions_of_atoms_that_moved_over_0.15_angstrom": {"Hf31": [3.19, 10.63, 6.91], "O42": [2.91, 8.79, 6.17], "O55": [0.61, 7.4, 6.88], "O82": [9.42, 8.12, 8.0], "Ag109": [2.76, 7.39, 7.59]}}, {"charge": "+1", "unpaired_electrons": 0, "carriers": "on or beside the defect", "lowest_of_the_charges_tried_at_fermi_levels": "above 0.95 eV and below 4.28 eV", "formation_energy_in_r2scan_ev": -1.51, "correction_included_in_hse06_ev": 0.38, "bonds_of_the_added_Ag": "O at 2.10, O at 2.10 Å", "unpaired_electrons_tried_in_either_method": [0, 2], "starts": {"HSE06": 1, "r²SCAN": 11}, "largest_force_ev_per_angstrom": 0.027, "relaxed_positions_of_atoms_that_moved_over_0.15_angstrom": {"Ag109": [2.83, 7.47, 7.75]}}, {"charge": "0", "unpaired_electrons": 1, "carriers": "on or beside the defect", "formation_energy_in_r2scan_ev": 2.05, "bonds_of_the_added_Ag": "O at 2.44, O at 2.47, O at 2.55, Hf at 3.10 Å", "atoms_with_most_spin": [{"atom": "Ag109", "spin": 0.33}, {"atom": "Hf3", "spin": 0.21, "from_the_added_atom_angstrom": 3.1, "bonds": "O at 2.05, O at 2.08, O at 2.09, O at 2.10, O at 2.14, O at 2.40, Ag at 3.10 Å"}], "unpaired_electrons_tried_in_either_method": [1], "starts": {"HSE06": 1, "r²SCAN": 15}, "largest_force_ev_per_angstrom": 0.036, "relaxed_positions_of_atoms_that_moved_over_0.15_angstrom": {"O39": [2.79, 10.96, 8.9], "O55": [0.06, 7.25, 6.57], "Ag109": [2.05, 7.98, 8.33]}}, {"charge": "−1", "unpaired_electrons": 0, "carriers": "on or beside the defect", "lowest_of_the_charges_tried_at_fermi_levels": "above 4.28 eV", "formation_energy_in_r2scan_ev": 5.41, "correction_included_in_hse06_ev": -0.21, "bonds_of_the_added_Ag": "O at 2.43, Hf at 2.84, Hf at 2.92 Å", "unpaired_electrons_tried_in_either_method": [0], "starts": {"HSE06": 1, "r²SCAN": 13}, "largest_force_ev_per_angstrom": 0.024, "relaxed_positions_of_atoms_that_moved_over_0.15_angstrom": {"Hf3": [10.66, 9.21, 6.8], "Hf31": [2.96, 10.33, 6.99], "O39": [2.86, 11.1, 8.98], "O42": [2.75, 8.79, 5.84], "O55": [-0.1, 7.21, 6.48], "O61": [5.53, 0.95, 7.17], "O69": [5.04, 10.03, 5.06], "O98": [1.04, 10.8, 6.39], "Ag109": [1.87, 8.16, 8.47]}}]}